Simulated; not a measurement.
{"material": "amorphous SiO₂/largely crystalline HfO₂ with an oxide layer of 75% U and 25% Te", "family": "dipole layers between amorphous silica and largely crystalline hafnia", "design": {"dopant": "Te", "codopant": "U", "share": 75}, "added_cations_1e14_per_cm2": {"Te": 1.81, "U": 5.44}, "method": "Learned potentials made this structure. NEP89 quenched the two films, and PET-MAD relaxed them, and then, with every mass set to 25 u, melted the middle of the stack at 5000 K, held it at 3200 K for 4.5 ps, cooled it to 1400 K in 9 ps and then to 100 K, and relaxed it. r²SCAN at 500 eV (PAW, Γ point, dipole correction) then relaxed it for up to 12 steps, towards 0.12 eV/Å. Atoms tagged 0 stayed where the potentials put them, and those tagged 2 moved as one body. The undoped stacks' and crystalline oxides' values were calculated beforehand in the DFT code, with the same PAW files. A threshold shift is the vacuum step of a blank, which is the same stack with a layer of HfO₂, less this stack's.", "check_against_measurements": "This method missed its check: for six elements, differences between mean shifts were 0.32 V off, where 0.25 was allowed and predicting no change gives 0.44. That supports a large change's direction, and not its size. The other quantities are unchecked. No measured shift was compared for Te. No measured shift was compared for U.", "limits": "There is no silicon channel, gate metal or fixed charge, and the layer was put at the interface by hand. The potentials have no explicit long-range electrostatics. PET-MAD's energies favour large dipoles more than r²SCAN's do, so it probably exaggerates differences between layers. The slab's free faces can set its gap. The melt's height is fixed by an assumed volume for each oxide, which the added thickness mostly repeats.", "note": "This is one small glass. Its step scatters from glass to glass by 0.6 to 1.2 V, depending on the layer, so only the mean of many is a prediction. A state's shares are as the DFT code divides it among the atoms, and another division would give other shares.", "zero_of_the_shifts": "The blank only adds HfO₂ to HfO₂, which should shift nothing, yet its vacuum step lies 0.26 ± 0.05 V from that of the stack with no layer, for an unknown cause. So the zero of these shifts is unsure by about that much, and those from the blank were mostly more negative than the measured ones.", "threshold_shift_of_all_cells_V": {"mean": -0.305, "standard_error": 0.071, "cells": 121, "mean_from_the_stack_with_no_layer": -0.029}, "r2SCAN": {"vacuum_step_hafnia_less_silica_eV": -1.405, "slab_gap_eV": 1.783, "highest_filled_state_shares": {"O": 0.95, "Si": 0.0, "Hf": 0.05, "U": 0.0, "Te": 0.0}, "lowest_empty_state_shares": {"O": 0.12, "Si": 0.0, "Hf": 0.0, "U": 0.88, "Te": 0.0}, "threshold_shift_V": 0.036, "largest_force_left_eV_per_angstrom": 0.55, "dopants": {"Te": {"effective_coordination_number": 2.98, "oxygen_bond_angstrom": 1.89, "share_of_its_oxygens_on_Si": 0.17, "share_of_its_oxygens_on_Hf": 0.67}, "U": {"effective_coordination_number": 4.57, "oxygen_bond_angstrom": 2.012, "share_of_its_oxygens_on_Si": 0.25, "share_of_its_oxygens_on_Hf": 0.43}}, "Si_O_Si_bridges": 42, "oxygens_on_one_Si": 12, "O_O_bonds": 0}, "structure_from_the_learned_potentials": {"cell_angstrom": [10.5, 10.5, 30.0], "elements": "O O Si O O O O Si Si O O Si O O O Si O O Si Si Si O O Si O O O Si O O Si Si O O O O O Si Si O O O Si Si O O Si O O Si O O O O O O O O O Si O Si Si O O O O Si Si O O Si Hf O O O Hf Hf O O O Hf O Hf O Hf Hf O O Hf Hf O O O O Hf O O O O Hf Hf O Hf Hf O O O O O O O O O Hf Hf Hf Hf O O O O O Hf O O Hf O O O O Hf O O O Hf Hf O O O Hf O O O U U U O O O O O O O O O O U Te O O O U O O Te O O O O U O O O", "tags": "100010111010110001101101111100110011101101010001000101011110010100001000112212121111212222222122211212122112112211121222122111111112122211221221111111111111111111111111111111", "positions_angstrom": [[7.867, 10.249, 10.416], [0.514, 7.755, 7.942], [7.578, 5.099, 5.981], [5.448, 2.96, 7.335], [10.348, 1.229, 12.271], [6.96, 9.418, 5.764], [10.422, 7.211, 12.433], [5.523, 4.641, 13.107], [3.013, 0.276, 9.536], [1.35, 4.02, 5.397], [10.278, 9.322, 10.663], [0.034, 3.964, 6.381], [1.758, 0.668, 10.539], [6.162, 10.193, 12.387], [3.249, 5.728, 5.627], [6.077, 6.374, 8.235], [7.47, 6.648, 5.407], [10.15, 6.554, 9.916], [0.6, 0.001, 11.471], [3.808, 7.034, 6.391], [5.865, 2.849, 10.718], [6.353, 3.788, 11.975], [5.039, 7.69, 5.562], [5.894, 5.686, 15.978], [9.102, 4.769, 16.738], [7.162, 2.189, 9.915], [7.067, 9.43, 17.151], [5.736, 6.868, 11.048], [6.71, 7.757, 7.668], [0.316, 5.029, 7.572], [7.814, 0.816, 9.229], [4.731, 0.243, 11.906], [4.504, 6.445, 7.765], [2.979, 3.756, 7.468], [6.116, 4.737, 14.656], [4.107, 10.093, 10.538], [5.582, 6.142, 12.484], [4.164, 3.02, 8.292], [0.206, 7.742, 10.934], [1.11, 3.388, 12.88], [4.05, 3.232, 5.144], [2.128, 6.033, 9.058], [5.555, 2.891, 5.729], [0.427, 2.058, 13.577], [9.461, 0.794, 8.575], [3.743, 1.508, 8.7], [9.966, 0.881, 7.045], [4.926, 1.78, 11.486], [0.534, 10.145, 6.733], [2.902, 4.169, 5.877], [2.411, 9.718, 8.472], [6.315, 6.036, 9.784], [6.595, 4.036, 5.217], [7.394, 0.784, 14.918], [0.008, 2.388, 6.769], [0.363, 5.502, 14.635], [6.806, 8.036, 11.234], [4.249, 7.239, 10.515], [1.812, 7.921, 10.746], [0.559, 6.25, 8.583], [9.084, 4.483, 5.815], [7.436, 9.431, 11.749], [1.488, 8.949, 7.387], [4.83, 3.621, 9.68], [8.576, 0.774, 6.235], [6.12, 1.372, 5.554], [6.996, 5.216, 7.516], [7.029, 0.372, 6.49], [2.753, 6.648, 10.44], [2.605, 8.134, 6.501], [6.599, 0.377, 8.114], [6.583, 7.89, 6.043], [2.956, 0.006, 14.933], [2.86, 0.201, 19.357], [6.443, 5.51, 24.848], [1.524, 0.262, 23.042], [4.155, 3.655, 20.711], [2.635, 9.009, 23.324], [4.406, 8.86, 15.987], [9.3, 3.76, 22.843], [2.102, 1.996, 17.47], [1.55, 5.572, 19.532], [4.304, 6.022, 16.334], [9.369, 3.847, 20.668], [4.0, 2.012, 24.812], [1.603, 9.015, 19.618], [0.048, 0.258, 24.429], [4.054, 0.262, 22.848], [9.249, 2.011, 24.803], [2.638, 2.011, 23.333], [7.884, 5.509, 23.32], [9.247, 5.514, 24.799], [6.444, 9.005, 24.848], [2.916, 2.002, 21.182], [1.191, 2.01, 24.856], [5.299, 0.256, 24.433], [4.051, 3.759, 22.849], [3.009, 7.195, 19.131], [8.119, 9.051, 21.114], [6.77, 3.757, 23.041], [4.348, 7.21, 20.661], [5.298, 7.257, 24.426], [0.342, 0.122, 19.152], [5.298, 3.758, 24.434], [7.886, 2.009, 23.326], [0.131, 5.474, 20.999], [2.916, 5.561, 21.191], [1.521, 3.76, 23.043], [5.398, 5.315, 20.485], [2.926, 8.908, 21.188], [9.298, 7.258, 22.837], [6.771, 0.258, 23.039], [6.418, 5.026, 17.337], [6.622, 7.093, 15.666], [6.846, 1.896, 19.495], [0.046, 3.76, 24.432], [6.848, 9.036, 19.394], [2.634, 5.511, 23.326], [1.19, 5.512, 24.85], [9.302, 0.263, 22.841], [5.68, 7.364, 19.012], [4.049, 7.257, 22.842], [6.443, 2.006, 24.852], [4.299, 0.246, 20.741], [0.214, 2.087, 20.769], [1.931, 3.837, 15.596], [9.481, 0.22, 20.719], [5.482, 2.055, 21.016], [0.453, 7.32, 19.316], [8.122, 5.558, 21.129], [0.147, 9.046, 21.096], [0.046, 7.259, 24.424], [5.435, 8.95, 20.946], [1.517, 7.26, 23.032], [4.001, 9.007, 24.798], [7.884, 9.008, 23.318], [6.95, 5.684, 19.208], [8.208, 1.984, 21.169], [6.768, 7.259, 23.031], [1.192, 9.006, 24.848], [9.52, 7.282, 20.741], [9.25, 9.01, 24.794], [3.999, 5.512, 24.804], [4.959, 2.794, 18.75], [10.312, 8.616, 14.072], [2.106, 4.999, 13.541], [2.858, 7.402, 16.706], [9.857, 2.586, 14.697], [4.035, 4.076, 13.33], [7.81, 3.759, 19.335], [1.039, 9.627, 12.813], [3.827, 10.488, 13.22], [2.84, 6.528, 14.336], [8.162, 0.303, 19.174], [1.618, 1.295, 14.376], [8.197, 7.3, 19.179], [1.568, 5.88, 17.33], [1.464, 1.992, 19.174], [5.016, 2.658, 16.836], [0.2, 3.973, 18.947], [9.31, 7.698, 15.251], [6.8, 2.053, 17.231], [0.243, 4.244, 16.298], [1.9, 8.792, 15.09], [9.829, 1.985, 17.357], [6.298, 8.956, 15.533], [1.927, 8.834, 17.524], [5.652, 0.206, 19.213], [2.701, 3.86, 19.326], [9.922, 10.307, 15.406], [8.645, 1.168, 16.172], [2.5, 5.523, 11.557], [4.322, 1.026, 16.172], [8.556, 9.245, 12.881]]}, "structure_after_r2SCAN": {"cell_angstrom": [10.5, 10.5, 30.0], "elements": "O O Si O O O O Si Si O O Si O O O Si O O Si Si Si O O Si O O O Si O O Si Si O O O O O Si Si O O O Si Si O O Si O O Si O O O O O O O O O Si O Si Si O O O O Si Si O O Si Hf O O O Hf Hf O O O Hf O Hf O Hf Hf O O Hf Hf O O O O Hf O O O O Hf Hf O Hf Hf O O O O O O O O O Hf Hf Hf Hf O O O O O Hf O O Hf O O O O Hf O O O Hf Hf O O O Hf O O O U U U O O O O O O O O O O U Te O O O U O O Te O O O O U O O O", "tags": "100010111010110001101101111100110011101101010001000101011110010100001000112212121111212222222122211212122112112211121222122111111112122211221221111111111111111111111111111111", "positions_angstrom": [[7.769, 10.455, 10.505], [0.514, 7.755, 7.942], [7.578, 5.099, 5.981], [5.448, 2.96, 7.335], [10.092, 1.262, 12.0], [6.96, 9.418, 5.764], [10.363, 7.279, 12.338], [5.525, 4.783, 12.932], [2.908, 0.346, 9.515], [1.35, 4.02, 5.397], [10.132, 9.308, 10.462], [0.034, 3.964, 6.381], [1.528, 0.794, 10.296], [5.948, 9.934, 12.354], [3.249, 5.728, 5.627], [6.077, 6.374, 8.235], [7.47, 6.648, 5.407], [10.124, 6.519, 9.886], [0.396, 0.071, 11.204], [3.808, 7.034, 6.391], [5.963, 2.926, 10.621], [6.38, 3.953, 11.827], [5.039, 7.69, 5.562], [5.921, 5.922, 15.657], [8.95, 4.872, 16.368], [7.251, 2.352, 9.755], [7.072, 9.584, 16.794], [5.714, 7.001, 10.944], [6.71, 7.757, 7.668], [0.316, 5.029, 7.572], [7.81, 0.889, 9.205], [4.679, 0.351, 11.962], [4.504, 6.445, 7.765], [2.979, 3.756, 7.468], [6.222, 4.899, 14.416], [3.857, 10.256, 10.69], [5.477, 6.308, 12.379], [4.164, 3.02, 8.292], [0.136, 7.777, 10.827], [1.081, 3.322, 12.481], [4.05, 3.232, 5.144], [2.14, 6.078, 9.021], [5.555, 2.891, 5.729], [0.25, 2.122, 13.243], [9.461, 0.794, 8.575], [3.743, 1.508, 8.7], [9.966, 0.881, 7.045], [5.24, 1.756, 11.449], [0.534, 10.145, 6.733], [2.902, 4.169, 5.877], [2.411, 9.718, 8.472], [6.24, 6.014, 9.779], [6.595, 4.036, 5.217], [7.384, 0.862, 14.61], [0.008, 2.388, 6.769], [0.174, 5.223, 14.123], [6.918, 8.055, 11.024], [4.247, 7.452, 10.393], [1.743, 7.977, 10.666], [0.559, 6.25, 8.583], [9.084, 4.483, 5.815], [7.362, 9.453, 11.713], [1.488, 8.949, 7.387], [4.81, 3.628, 9.672], [8.576, 0.774, 6.235], [6.12, 1.372, 5.554], [6.996, 5.216, 7.516], [7.029, 0.372, 6.49], [2.774, 6.785, 10.348], [2.605, 8.134, 6.501], [6.599, 0.377, 8.114], [6.583, 7.89, 6.043], [2.811, 0.414, 14.988], [2.862, 0.229, 18.896], [6.406, 5.568, 24.401], [1.487, 0.32, 22.595], [4.112, 3.728, 20.252], [2.598, 9.067, 22.877], [4.34, 9.021, 16.004], [9.264, 3.819, 22.397], [2.053, 1.648, 16.866], [1.528, 5.607, 19.063], [4.319, 6.217, 15.915], [9.386, 3.89, 20.234], [3.963, 2.07, 24.366], [1.571, 9.04, 19.201], [0.011, 0.317, 23.982], [4.017, 0.321, 22.401], [9.212, 2.07, 24.357], [2.601, 2.07, 22.886], [7.848, 5.568, 22.873], [9.21, 5.573, 24.353], [6.407, 9.063, 24.402], [2.851, 2.064, 20.68], [1.154, 2.068, 24.409], [5.262, 0.314, 23.986], [4.014, 3.817, 22.402], [2.997, 7.27, 18.654], [8.1, 9.135, 20.674], [6.733, 3.816, 22.594], [4.321, 7.284, 20.217], [5.261, 7.315, 23.98], [0.354, 0.182, 18.715], [5.262, 3.816, 23.987], [7.849, 2.067, 22.879], [0.116, 5.5, 20.543], [2.879, 5.582, 20.702], [1.484, 3.818, 22.596], [5.362, 5.39, 20.103], [2.905, 8.956, 20.745], [9.261, 7.317, 22.39], [6.734, 0.316, 22.592], [6.392, 5.206, 17.004], [6.622, 7.344, 15.329], [6.842, 1.994, 19.131], [0.009, 3.818, 23.985], [6.837, 9.123, 18.982], [2.598, 5.57, 22.88], [1.153, 5.57, 24.403], [9.265, 0.322, 22.394], [5.686, 7.445, 18.644], [4.012, 7.315, 22.396], [6.406, 2.064, 24.406], [4.294, 0.312, 20.312], [0.158, 2.153, 20.257], [1.812, 3.845, 15.342], [9.474, 0.307, 20.287], [5.434, 2.13, 20.622], [0.448, 7.351, 18.934], [8.109, 5.643, 20.709], [0.125, 9.12, 20.656], [0.009, 7.317, 23.977], [5.406, 9.038, 20.522], [1.48, 7.318, 22.585], [3.964, 9.066, 24.352], [7.848, 9.067, 22.872], [6.944, 5.774, 18.872], [8.177, 2.043, 20.755], [6.732, 7.317, 22.584], [1.155, 9.065, 24.402], [9.496, 7.342, 20.315], [9.213, 9.068, 24.347], [3.962, 5.57, 24.357], [5.023, 2.993, 18.374], [10.397, 8.72, 13.905], [2.026, 4.92, 13.313], [2.746, 7.515, 16.252], [9.673, 2.635, 14.365], [4.049, 4.187, 13.251], [7.823, 3.845, 18.944], [0.939, 9.751, 12.529], [3.85, 10.927, 13.337], [2.454, 6.606, 14.199], [8.177, 0.423, 18.735], [1.381, 1.35, 14.104], [8.194, 7.383, 18.755], [1.469, 5.965, 16.908], [1.496, 1.963, 18.655], [5.131, 2.92, 16.476], [0.196, 4.044, 18.444], [9.91, 7.582, 15.196], [6.89, 2.294, 16.873], [0.091, 4.322, 15.998], [2.046, 9.064, 14.754], [9.86, 2.09, 17.02], [6.115, 9.182, 15.262], [1.689, 8.85, 17.116], [5.658, 0.318, 18.812], [2.677, 3.836, 18.765], [9.863, 10.27, 15.275], [8.608, 1.226, 15.893], [2.625, 5.652, 11.486], [4.52, 1.248, 15.955], [8.464, 9.272, 12.87]]}, "run_times": ["melt and quench of 2 cells with the learned potential PET-MAD, 64 runs (174 atoms): 2,227 to 6,177 s each on 4 vCPUs (AMD EPYC, Intel Xeon).", "r²SCAN relaxation, 127 runs (174 atoms): 573 to 6,241 s each on 16 vCPUs (AMD EPYC, Intel Xeon).", "HSE06 single point, 4 runs (174 atoms): 844 to 1,177 s each on 16 vCPUs (AMD EPYC)."]}